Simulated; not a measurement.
{"material": "amorphous Si₉₅Li₅ oxide", "nominal_atomic_percent": {"Li": 1.71, "O": 65.81, "Si": 32.48}, "how_its_cells_were_made": "The learned potential PET-MAD-S 1.6 cooled 6 melts of about 100 atoms (starting temperature 4400 to 4500 K) at 97 to 120 K/ps, with its pressure corrected to DFT's, to 45% of their starting temperature, and then to 300 K in a few ps. VASP, in r²SCAN+rVV10 without spin, then relaxed each glass's atoms and volume at 0 K. Springs kept the hot anions from pairing. So fast a quench leaves more disorder than a real glass has, and the composition may really crystallise or unmix.", "cells": 6, "density": {"method": "The volume that VASP's r²SCAN+rVV10 gave after the learned potential's quench.", "known_error": "It was 4% from the measured density (root mean square) in 45 oxide glasses and dense films.", "g_per_cm3": 2.25}, "thermal_conductivity": {"method": "Calculated by the harmonic theory of Allen and Feldman, in r²SCAN+rVV10 without spin, by our plane-wave PAW DFT code. That relaxed each cell's atoms again at its volume, to 0.003 eV/Å, and found its force constants by perturbation theory, at 500 eV and Γ. They were interpolated to 4×4×4 wavevectors, with the long-ranged forces of the Born charges. A mode's diffusivity sums its couplings to the others by the heat flux, and we gave that sum's delta function a Gaussian's standard deviation of 1.5 meV, which is four spacings of the lower half of the modes. The modes have Bose–Einstein statistics, and the structure is frozen at every temperature. Anharmonicity, the long free paths of sound waves, any electrons' heat and a film's interfaces are left out.", "known_error": "It usually reads low, and it failed its check on films. For about 55 bulk oxide glasses at room temperature, it gave a median 0.8 of the measured value, and 0.65 to 1.1 for eight in ten. About a quarter of those were measured as diffusivities, which we multiplied by our own heat capacities. For 19 oxide and nitride films the median was 0.8 too, but that range was 0.5 to 1.6, and it predicted the changes between one laboratory's films no better than assuming none. In–Zn and In–Ga–Zn oxides read 0.45 to 0.75, and no oxide of Hf or Zr could be checked. Other temperatures are nearly unchecked, and the cold values can be much lower still, as Si₃N₄'s was at 100 K.", "numerical_tests": "In tests on three to fourteen oxide cells each, other k-points, a higher cutoff or HSE06 moved the value at 300 K by under 2%. Twice the atoms moved Al₂O₃'s by 2%, and SiO₂'s by −1 ± 8%. VASP's force constants, with our own sum, agreed within 3% in two cells.", "at_300_k_w_per_m_k": 0.965, "its_standard_error_over_the_cells": 0.02, "by_cell_at_300_k_w_per_m_k": {"1": 0.917, "2": 0.964, "3": 1.07, "4": 0.967, "5": 0.95, "6": 0.924}, "thermal_diffusivity_at_300_k_mm2_per_s": 0.575, "by_temperature_w_per_m_k": {"100 K": 0.474, "150 K": 0.664, "200 K": 0.797, "250 K": 0.893, "300 K": 0.965, "400 K": 1.06, "500 K": 1.13, "600 K": 1.17}}, "minimum_thermal_conductivity": {"method": "Cahill and Pohl's formula, for comparison, with the speeds of sound from Voigt's averages of VASP's r²SCAN+rVV10 elastic constants. For those a learned potential proposed how the ions follow a strain.", "known_error": "For about 75 oxides and nitrides, the value at 300 K was a median 1.0 times the measured one, and 0.7 to 1.6 for eight in ten. Such cells' Young's moduli average about a fifth under the measured ones, so the speeds are probably a tenth low.", "longitudinal_and_transverse_speeds_km_per_s": [5.74, 3.55], "at_300_k_w_per_m_k": 1.0, "at_high_temperature_w_per_m_k": 1.2}, "thermodynamics": {"method": "Our harmonic sums over the same r²SCAN+rVV10 modes of our DFT code, at constant volume.", "known_error": "They weren't checked against measurements. They leave out anharmonicity, expansion, the glass transition and the configurational entropy.", "heat_capacity_j_per_g_k": {"100 K": 0.263, "150 K": 0.416, "200 K": 0.545, "250 K": 0.654, "300 K": 0.746, "400 K": 0.888, "500 K": 0.985, "600 K": 1.05}, "vibrational_entropy_at_300_k_j_per_k_and_mole_of_atoms": 14.0, "zero_point_energy_mev_per_atom": 104.0}, "vibrations": {"method": "Our sums over the same harmonic r²SCAN+rVV10 modes and Allen–Feldman diffusivities of our DFT code, with the cells pooled. A participation ratio is 1 where all atoms share a mode's energy equally.", "known_error": "They weren't checked against measurements. In four cells of various glasses, VASP's wavenumbers agreed within about 5 cm⁻¹ (root mean square). So small a cell describes the lowest band poorly, and overstates a localised mode's participation ratio.", "columns": ["per cent of the modes", "their mean diffusivity in mm²/s", "per cent of the conductivity at 300 K", "their mean participation ratio at Γ", "per cent of the infrared intensity at Γ, by the Born charges of every cell"], "by_wavenumber_per_cm": {"0 to 100": [5.9, 0.987, 17.0, 0.5, 0.1], "100 to 200": [11.4, 0.869, 27.7, 0.51, 0.3], "200 to 300": [11.5, 0.686, 20.5, 0.49, 0.8], "300 to 400": [13.5, 0.499, 15.8, 0.49, 3.4], "400 to 500": [12.2, 0.341, 8.5, 0.46, 11.5], "500 to 600": [5.1, 0.315, 2.8, 0.42, 2.8], "600 to 700": [4.8, 0.407, 2.7, 0.38, 2.1], "700 to 800": [6.6, 0.327, 2.4, 0.31, 4.0], "800 to 900": [7.3, 0.171, 1.1, 0.23, 6.4], "900 to 1000": [3.1, 0.053, 0.1, 0.08, 10.5], "1000 to 1100": [8.4, 0.152, 0.6, 0.2, 43.3], "1100 to 1200": [7.4, 0.256, 0.7, 0.23, 12.1], "1200 to 1300": [2.8, 0.245, 0.2, 0.15, 2.7]}}, "dielectric_response": {"method": "Perturbation theory in r²SCAN+rVV10 by our DFT code, on a shifted 2×2×2 mesh, with the ions' part from the harmonic modes at Γ. One soft mode can dominate that part in a cell, so these are medians over every cell.", "known_error": "These weren't themselves checked against measurements. In 356 oxide cells both constants were a median 2% above those of a method in VASP, whose static constant erred by about 25% against measured oxides. That one was 1.6 to 1.8 times too high for five of nine films with much La or Zr, and only 0.4 to 0.6 of the four highest measured constants, those of Nb₂O₅, SrTa₂O₆, LaLuO₃ and a bismuth borate.", "electronic_dielectric_constant": 2.16, "static_dielectric_constant": 4.02, "mean_born_charges_e": {"Li": 1.05, "O": -1.6, "Si": 3.2}}, "run_times": ["r²SCAN+rVV10 relaxation, perturbation theory with a field and Allen–Feldman sums in our DFT code, 6 runs (99 to 102 atoms): 369 to 613 s each on 16 vCPUs (AMD EPYC, Intel Xeon)."]}